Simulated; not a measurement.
{"formula": "BaAu3Zn2", "space_group": "Cmcm", "property": "optical response and colour of a metal", "method": {"name": "r²SCAN", "program": "dft", "known_error": "In our tests on 21 metals, its reflectance near 633 nm missed the measured one by 4 percentage points in the median, but by 19 to 28 in copper, TiN and AuAl₂, and in an earlier test by 38 in VN."}, "notes": ["The spectrum is that of independent particles, without local fields or spin–orbit coupling. The free electrons' damping isn't calculated, but taken as 0.1 eV. The transitions between bands are smeared by 0.1 eV, and their lifetimes, which would smooth peaks and dips, are left out.", "A reflectance is a flat surface's at normal incidence, and the colour is that of its mirror reflection in daylight. They and ε are means over polarisations. The film is free-standing and has that mean ε, and the sunlight is AM1.5G. The sphere is far smaller than the wavelength, and a value for a range is a mean over photon energy.", "r²SCAN puts the filled d bands of Au too high, so any transitions from them begin too low, in a true metal by some tenths of an eV.", "The lowest plasmon is taken as the first energy at which ε₁ rises through zero with an ε₂ under 2, or under 5 if that zero is sharp."], "structure": {"cell": {"a": 10.968, "b": 8.642, "c": 5.489}, "sites": [["Ba", "4c", 0, 0.178, 0.25], ["Au", "4c", 0, 0.5724, 0.25], ["Au", "8g", 0.1918, 0.7842, 0.25], ["Zn", "8e", 0.2972, 0, 0]], "relaxed_in": "r²SCAN", "starting_structure": "a calculated one from the Open Quantum Materials Database"}, "values": {"unscreened_plasma_energy_of_free_electrons_eV": 3.81, "least_unscreened_plasma_energy_over_polarisations_eV": 3.12, "polarisation_of_plasmon_and_onset": "along b", "lowest_plasmon_eV": null, "interband_onset_eV": null, "reflectance_percent": {"450 nm": 54, "550 nm": 63, "633 nm": 64, "650 nm": 65}, "permittivity_at_633_nm": {"ε1": -9.1, "ε2": 17}, "interband_ε2": {"0.5 eV": 68, "0.75 eV": 49, "1 eV": 48, "1.25 eV": 31, "1.5 eV": 26, "2 eV": 17, "3 eV": 8.8, "5 eV": 5.3}, "plasmonic_quality_−ε1/ε2_at_633_nm": 0.52, "colour_CIELAB": {"L*": 83, "a*": -2, "b*": 7, "C*": 7}, "sunlight_absorbed_by_an_opaque_piece_percent": 36, "daylight_through_a_10_nm_film_percent": 29, "width_of_hyperbolic_range_eV": 0.0, "absorption_of_a_small_sphere_in_water_um2_per_um3": {"400 to 700 nm": 23, "700 to 1350 nm": 4.6}, "mean_interband_ε2_from_800_to_2500_nm": 43}, "ground_state": {"method": "r²SCAN", "program": "dft", "energy_above_hull_meV_per_atom": 0, "magnetic_order": "none"}, "notes_on_the_results": {"notes": ["The free electrons' plasma energy is 3.81 eV (3.1 along a, 4.4 along b and 3.8 along c). The plasmon is given for light polarised along b, where the crystal conducts best. That polarisation's ε₁ first rises through zero at 7.87 eV, but with an ε₂ of 2.0 that is too damped to count as a plasmon. With such a loss a zero counts only if its width is under a fifth of its energy, and this one's width is 3.87 eV. That polarisation has no plasmon up to 20 eV. By axis, the lowest plasmons are: none under 8 eV (a zero at 0.54 eV is too damped) along a, none under 8 eV (a zero at 7.87 eV is too damped) along b and 7.20 eV along c.", "For light polarised along b, the ε₂ of the transitions between bands is already over 1 at 0.3 eV, the lowest energy that is looked at, so no onset is given.", "The absorption of a small sphere of it in water has no strong, clear peak between 0.5 and 5 eV, but rises to 93 μm² per μm³ by 5 eV. The sphere's plasmon needs ε₁ near −3.5 and a small ε₂.", "From 7.21 eV to 7.87 eV, ε₁ is negative for one polarisation and positive for another, and that is the widest of several such stretches. But to count as hyperbolic it has to be larger in size than ε₂ in both, and no such range is 0.05 eV wide. Within that stretch it comes nearest at 7.56 eV, where ε is 0.29 + 2.4i along a, −0.19 + 2.3i along b and 0.45 + 2.1i along c."]}, "run_times": {"this_property": ["r²SCAN single point with independent-particle optics (12 atoms, 240 k-points, 120-point k-mesh for the optics, 176 bands, k·p interpolation between the k-points): 2.3 min on 4 vCPUs (AMD EPYC)."]}}